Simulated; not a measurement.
{"formula": "Zr3Mn2Ga6", "space_group": "Pmmn", "property": "orbital make-up of the electronic states", "method": {"name": "r²SCAN, with Löwdin's projections of the states", "program": "our DFT code", "known_error": "In our tests on 61 crystals, our DFT code and VASP agreed within 0.05 eV on a centre and 1 point on a share nine times in ten, but another choice of orbitals often changes a share by 10 to 60% of itself, and typically moves a centre by 0.1 eV, or by 0.3 for an early metal's d and 0.7 for a metal's p."}, "notes": ["Our DFT code projects the states on free atoms' orbitals, made orthogonal by Löwdin's method, and our own script averages over energy, so counts and shares are approximate.", "A shell's centre is the mean energy of the middle 80% of its filled states, over all its element's atoms, and its marks are the means around their 10% and 90% points. Its count includes its share of the bonds, so a formally empty shell has one too.", "Energies are from the Fermi level, and states are counted down to −12 eV, or −17 for Zr 4d, Ga 4s and Ga 4p. A shell may have gaps between its marks, so its centre is a mean and needn't be a level. Weight in a distant band can pull a mark far out, and the centre too.", "Densities of states are of both spins, and are converged to about 5%, except beside narrow peaks and in dips. Those at the Fermi level are averaged over about 0.1 eV, so beside a steep edge they take in its tail.", "The rest of the states lies in shells that aren't named, such as most elements' outer s, or in no orbital, as between the atoms. Most metals' empty p shells aren't projected on, so their neighbours' counts and shares take in part of that weight.", "The remaining notes are on the crystal's structure and ground state.", "r²SCAN can give a metal moments that are too large, or that the real one lacks, and can choose the wrong order."], "caution": "The crystal's structure or ground state is in some doubt; see the notes after the results.", "values": {"filled_shells": {"Zr 4d": {"electrons_per_atom": 3.2, "centre_eV": -2.1, "lower_mark_eV": -5.9, "upper_mark_eV": -0.4}, "Mn 3d": {"electrons_per_atom": 5.6, "centre_eV": -2.84, "lower_mark_eV": -4.2, "upper_mark_eV": -0.8}, "Ga 4s": {"electrons_per_atom": 1.1, "centre_eV": -6.72, "lower_mark_eV": -9.9, "upper_mark_eV": -3.0}, "Ga 4p": {"electrons_per_atom": 2.3, "centre_eV": -3.26, "lower_mark_eV": -7.8, "upper_mark_eV": -0.9}}, "states_at_the_fermi_level_per_eV_per_atom": 0.57, "mean_states_per_eV_per_atom_in_ranges_from_the_fermi_level": {"−1.5 to 0 eV": 0.54, "−0.3 to 0 eV": 0.5, "0 to 0.3 eV": 0.44, "0 to 1.5 eV": 0.51}, "shares_at_the_fermi_level_percent": {"Zr 4d": 44, "Mn 3d": 30, "Ga 4p": 19, "Ga 4s": 2, "the rest": 4}, "states_at_the_fermi_level_per_eV_per_atom_of_its_element": {"Zr 4d": 0.93, "Mn 3d": 0.96, "Ga 4s": 0.02, "Ga 4p": 0.2}}, "structure": {"origin_choice": 2, "cell": {"a": 5.476, "b": 8.778, "c": 7.775}, "sites": [["Zr", "2a", 0.25, 0.25, 0.2319], ["Zr", "4e", 0.25, 0.5299, 0.6432], ["Mn", "4c", 0, 0, 0], ["Ga", "2a", 0.25, 0.25, 0.8698], ["Ga", "2b", 0.25, 0.75, 0.9215], ["Ga", "4e", 0.25, 0.5617, 0.2691], ["Ga", "4f", 0.0083, 0.25, 0.5498]], "relaxed_in": "r²SCAN", "starting_structure": "a calculated one from the Materials Project"}, "ground_state": {"method": "r²SCAN", "program": "our DFT code", "energy_above_hull_meV_per_atom": 0, "magnetic_order": "antiferromagnetic"}, "notes_on_the_results": {"notes": ["Within 1.5 eV of the Fermi level the density of states, per eV and atom and averaged over about 0.1 eV, is highest (0.74) at the upper end of that range. Within 1.5 eV of the Fermi level it is lowest (0.36) at +0.80 eV.", "The remaining notes are on the crystal's structure and ground state.", "A non-collinear magnetic order, of which none was calculated, is likely to be lower.", "In its magnetic order, a distortion shifts atoms by up to 0.04 Å, which is averaged out in the structure that is given."]}, "run_times": {"this_property": ["Our DFT code, r²SCAN single point with density of states (44 atoms, 80 k-points, 432-point k-mesh for the density of states, spin-polarised): 22 min on 16 vCPUs (AMD EPYC)."]}}